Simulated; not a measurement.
{"molecule": "RuCpMe(CO)", "what": "How carbonyl(cyclopentadienyl)(methyl)ruthenium ionises, takes up an electron and breaks into ions, in the gas", "formula": "C7H8ORu", "ligands": {"Cp": "cyclopentadienyl", "Me": "methyl", "CO": "carbonyl"}, "about": "Each species is calculated as one molecule in vacuum, in its lowest form found. Molecules are chosen to fill series, and some have never been made.", "series": ["The ions of MCpMe(CO), in the gas", "The ions of RuCp(CO)X, in the gas", "The ions of RuCpMe(CO)ₙ, in the gas", "Ions by the loss of Cp from MCpMe(CO), in the gas", "Ions by the loss of Cp from RuCp(CO)X, in the gas", "Ions by the loss of Cp from RuCpMe(CO)ₙ, in the gas", "Ions by the loss of Me from MCpMe(CO), in the gas", "Ions by the loss of X from RuCp(CO)X, in the gas", "Ions by the loss of Me from RuCpMe(CO)ₙ, in the gas", "Ions by the loss of CO from MCpMe(CO), in the gas", "Ions by the loss of CO from RuCp(CO)X, in the gas"], "method": {"program": "PySCF 2.15.1, with density fitting. Our own code converges most of its orbitals, by direct minimisation, moves the atoms, and does some of its sums in a faster order.", "structures": "Relaxed in ωB97X-D3(BJ) and def2-TZVP (def2-SVP on C and H past 12 atoms), with core potentials beyond Kr, and with diffuse s and p functions for an anion. Differences of its forces gave the harmonic vibrations. Hirshfeld's charges and spins rest on spherical, spin-restricted Hartree–Fock atoms in their ground configurations, with fractional fillings.", "search": "A neutral's shapes, conformers and spins were searched with the learned potential OrbMol-v2, and then with DFT. Each ion was relaxed in its likely spins, first in def2-SVP, from the neutral's structure, from forms that the potential proposed and, with up to 8 atoms, from stretched and bent ones. It's the lowest form that any start reached, even if its bonds changed. Other isomers weren't searched for, and may lie lower.", "energies": "Differences of single points on those structures, with all electrons and scalar relativity (X2C), in x2c-TZVPPall with diffuse s, p and d functions (on H, x2c-TZVPall with a diffuse s). Each electronic state is the lowest found in ωB97X-D3(BJ), and the other methods start from it. Open shells are unrestricted, and so is a singlet where that was found to lower it. The main method is ωB97M-V, whose VV10 term is added after convergence, and B2GP-PLYP is a double hybrid. Each species has the spin that is lowest in ωB97M-V, unless all three other functionals put another lower. PBE0, and r²SCAN more so, tend to spread a hole or an extra electron too widely, which makes such ions too stable. An anion counts only if it holds its electron, in ωB97M-V and at its own structure, since the energy of one that doesn't depends on the basis.", "shared_terms": "Every method's value includes the same spin–orbit shift, from two-component X2C with Boettger's screening, in a split-valence basis, with 30% exact and 70% non-collinear Slater exchange, whose spin part is scaled where a transition metal's spin would otherwise change. In tests that scaling itself lowered a state by up to 0.14 eV (2% of an ionisation energy), and which states had it isn't recorded. The shift can also miss much of a degenerate level's lowering, which matters most in small radicals of heavy metals. Adiabatic values and thresholds are for 0 K, with the same unscaled zero-point energies. Vertical ones have none. An affinity is positive where the anion lies below the neutral.", "neutrals_whose_search_was_refined_in_PBE0-D3(BJ)_in_dft": ["RuCpMe(CO)", "Cp", "RuCp(CO)", "CH3", "CO"]}, "checks_against_measurements": ["On 24 measured vertical ionisation energies of transition metals' compounds (d⁰ and d¹⁰ halides and oxides, metallocenes and two carbonyls), ωB97M-V is off by a mean of 0.22 eV (2.3%), which passes the limit of 5% that was set beforehand, as do its trends. It had no case like this one, so this counts as unchecked.", "On 23 measured adiabatic ionisation energies of transition metals' compounds (small oxides, carbonyls, Cp compounds and three monofluorides), ωB97M-V is off by a mean of 0.22 eV (2.9%), which passes the limit of 5% that was set beforehand, as do its trends. It had no case like this one, so this counts as unchecked.", "On 36 measured adiabatic electron affinities of transition metals' compounds (mostly oxides and carbonyls, with only two halides), ωB97M-V is off by a mean of 0.20 eV (9.8%), which passes the limit of 12% that was set beforehand, as do its trends. It had no case like this one, so this counts as unchecked.", "On 14 measured vertical detachment energies (two thirds of them of metal halides' closed-shell anions), ωB97M-V is off by a mean of 0.13 eV (2.7%), but that is too few to judge. It gave no value for 1 more. Its mean signed error is -2.0%, and its largest is 0.22 eV. Its differences between related molecules are 17% off, and 5 of the 5 that are clearly not zero have the right sign. The other methods' mean errors are PBE0-D3(BJ) 11.1% on 14, r²SCAN-D4 15.0% on 14, B2GP-PLYP-D3(BJ) 5.4% on 14, CCSD(T) 1.2% on 14.", "On 16 measured thresholds of dissociative ionisation (of halomethanes, three hydrides and three carbonyls), ωB97M-V is off by a mean of 0.25 eV (2.1%), which passes the limit of 3% that was set beforehand, as do its trends. It had no case like this one, so this counts as unchecked.", "Vertical affinities and the other thresholds have no check of their own."], "check_of_the_search": "120 of these molecules, of up to 25 atoms, were drawn at random and calculated again from other starts, with twice the search. Of 63 main-group ones, 59 kept their ionisation energies and adiabatic affinity within 0.05 eV (about 0.5% of an ionisation energy), and in 1 a value changed by over 0.2 eV or only one search found the ion. Of 57 with a transition metal, 54 kept their ionisation energies and adiabatic affinity within 0.05 eV (about 0.5% of an ionisation energy), and in none a value changed by over 0.2 eV or only one search found the ion.", "check_in_a_second_code": "Psi4 1.11 repeated ωB97M-V's single points for 56 small molecules drawn at random, from its own first guess and with no search for the electronic state. Of 99 adiabatic ionisation energies and affinities, 88 agree within 0.02 eV (about 0.2% of an ionisation energy, or 1% of an affinity), and 9 differ by over 0.1 eV. In 8 of those Psi4's total energies are the higher, as they would be if it stopped in a higher state. The median difference is 0.3 meV. ", "doubts": ["Some of these results are doubtful; see the notes after them."], "ionisation": {"vertical_ionisation_energy": {"eV": {"ωB97M-V": 7.63, "PBE0-D3(BJ)": 7.56, "r²SCAN-D4": 7.56, "B2GP-PLYP-D3(BJ)": 7.72}, "agreement": "They agree on its sign, and span 0.16 eV (2% of ωB97M-V's).", "of_which_eV": {"spin–orbit": -0.01}}, "adiabatic_ionisation_energy": {"eV": {"ωB97M-V": 7.19, "PBE0-D3(BJ)": 7.17, "r²SCAN-D4": 7.19, "B2GP-PLYP-D3(BJ)": 7.29}, "agreement": "They agree on its sign, and span 0.12 eV (2% of ωB97M-V's).", "of_which_eV": {"zero-point": 0.03, "spin–orbit": 0.0}}, "the_ion's_relaxation_from_the_neutral's_structure_in_ωB97M-V_eV": -0.47, "the_orbital_that_is_emptied_in_ωB97M-V": {"percent_on": {"Ru 4d": 80, "C 2p": 11}, "rms_radius_Å": 1.4, "without_that_electron_it_is_a": "doublet"}}, "attachment": {"vertical_electron_affinity": {"eV": {"ωB97M-V": 0.79, "PBE0-D3(BJ)": 0.86, "r²SCAN-D4": 0.91, "B2GP-PLYP-D3(BJ)": 0.92}, "agreement": "They agree on its sign, and span 0.13 eV (16% of ωB97M-V's).", "of_which_eV": {"spin–orbit": -0.01}}, "adiabatic_electron_affinity": {"eV": {"ωB97M-V": 1.31, "PBE0-D3(BJ)": 1.33, "r²SCAN-D4": 1.41, "B2GP-PLYP-D3(BJ)": 1.39}, "agreement": "They agree on its sign, and span 0.10 eV (8% of ωB97M-V's).", "of_which_eV": {"zero-point": 0.07, "spin–orbit": 0.0}}, "anion's_vertical_detachment_energy": {"eV": {"ωB97M-V": 1.69, "PBE0-D3(BJ)": 1.71, "r²SCAN-D4": 1.71, "B2GP-PLYP-D3(BJ)": 1.79}, "agreement": "They agree on its sign, and span 0.10 eV (6% of ωB97M-V's).", "of_which_eV": {"spin–orbit": -0.02}}, "the_ion's_relaxation_from_the_neutral's_structure_in_ωB97M-V_eV": -0.44, "the_extra_electron's_orbital_in_the_relaxed_anion_in_ωB97M-V": {"percent_on": {"Ru 4d": 60, "C 2p": 30}, "rms_radius_Å": 1.8, "without_that_electron_it_is_a": "singlet"}}, "breaking": {"a_threshold_is": "The least energy that an electron has to bring, for two parts at rest in their lowest forms. An ion can appear later than that, since no barrier or rate of breaking is calculated, and attachment happens only at the molecule's resonances, which aren't calculated either. A negative threshold means that the step gives out energy. To break a bond into neutrals or an ion pair, an electron usually has to excite the molecule first, which can take several eV more than the energy given. Only the breaks that are listed were calculated, and another, such as one within a ligand or the loss of H2 or HX, may need less.", "breaks": [{"parts": [{"species": "RuMe(CO)", "name": "carbonyl(methyl)ruthenium", "spins": {"RuMe(CO)": "doublet", "RuMe(CO)⁺": "triplet", "RuMe(CO)⁻": "triplet"}, "in_ωB97M-V_eV": {"adiabatic ionisation energy": 7.4, "adiabatic electron affinity": 1.13}}, {"species": "Cp", "name": "cyclopentadienyl radical", "spins": {"Cp": "doublet", "Cp⁺": "triplet", "Cp⁻": "singlet"}, "in_ωB97M-V_eV": {"adiabatic ionisation energy": 8.32, "adiabatic electron affinity": 1.78}}], "thresholds": [{"bond dissociation energy at 0 K": "RuCpMe(CO) → RuMe(CO) + Cp", "eV": {"ωB97M-V": 3.77, "PBE0-D3(BJ)": 3.64, "r²SCAN-D4": 3.63, "B2GP-PLYP-D3(BJ)": 4.02}, "agreement": "They agree on its sign, and span 0.39 eV (10% of ωB97M-V's).", "of_which_eV": {"zero-point": -0.2, "spin–orbit": -0.01}}, {"dissociative ionisation": "e⁻ + RuCpMe(CO) → RuMe(CO)⁺ + Cp + 2 e⁻", "eV": {"ωB97M-V": 11.17, "PBE0-D3(BJ)": 11.12, "r²SCAN-D4": 11.18, "B2GP-PLYP-D3(BJ)": 11.66}, "agreement": "They agree on its sign, and span 0.54 eV (5% of ωB97M-V's).", "of_which_eV": {"zero-point": -0.2, "spin–orbit": 0.0}, "dissociation_energy_of_RuCpMe(CO)⁺_into_these_in_ωB97M-V_eV": 3.98}, {"dissociative ionisation": "e⁻ + RuCpMe(CO) → RuMe(CO) + Cp⁺ + 2 e⁻", "eV": {"ωB97M-V": 12.09, "PBE0-D3(BJ)": 11.88, "r²SCAN-D4": 11.82, "B2GP-PLYP-D3(BJ)": 12.21}, "agreement": "They agree on its sign, and span 0.39 eV (3% of ωB97M-V's).", "of_which_eV": {"zero-point": -0.12, "spin–orbit": -0.01}, "dissociation_energy_of_RuCpMe(CO)⁺_into_these_in_ωB97M-V_eV": 4.9}, {"dissociative attachment": "e⁻ + RuCpMe(CO) → RuMe(CO)⁻ + Cp", "eV": {"ωB97M-V": 2.65, "PBE0-D3(BJ)": 2.48, "r²SCAN-D4": 2.47, "B2GP-PLYP-D3(BJ)": 2.8}, "agreement": "They agree on its sign, and span 0.33 eV (12% of ωB97M-V's).", "of_which_eV": {"zero-point": -0.27, "spin–orbit": -0.01}, "dissociation_energy_of_RuCpMe(CO)⁻_into_these_in_ωB97M-V_eV": 3.96}, {"dissociative attachment": "e⁻ + RuCpMe(CO) → RuMe(CO) + Cp⁻", "eV": {"ωB97M-V": 1.99, "PBE0-D3(BJ)": 1.91, "r²SCAN-D4": 1.94, "B2GP-PLYP-D3(BJ)": 2.18}, "agreement": "They agree on its sign, and span 0.27 eV (14% of ωB97M-V's).", "of_which_eV": {"zero-point": -0.2, "spin–orbit": -0.01}, "dissociation_energy_of_RuCpMe(CO)⁻_into_these_in_ωB97M-V_eV": 3.3}, {"ion pair": "e⁻ + RuCpMe(CO) → RuMe(CO)⁺ + Cp⁻ + e⁻", "eV": {"ωB97M-V": 9.39, "PBE0-D3(BJ)": 9.38, "r²SCAN-D4": 9.49, "B2GP-PLYP-D3(BJ)": 9.83}, "agreement": "They agree on its sign, and span 0.45 eV (5% of ωB97M-V's).", "of_which_eV": {"zero-point": -0.2, "spin–orbit": 0.0}}]}, {"parts": [{"species": "RuCp(CO)", "name": "carbonyl(cyclopentadienyl)ruthenium", "spins": {"RuCp(CO)": "doublet", "RuCp(CO)⁺": "singlet", "RuCp(CO)⁻": "triplet"}, "in_ωB97M-V_eV": {"adiabatic ionisation energy": 6.39, "adiabatic electron affinity": 1.09}}, {"species": "CH3", "name": "methyl radical", "spins": {"CH3": "doublet", "CH3⁺": "singlet", "CH3⁻": "singlet"}, "in_ωB97M-V_eV": {"adiabatic ionisation energy": 9.74, "adiabatic electron affinity": 0.05}}], "thresholds": [{"bond dissociation energy at 0 K": "RuCpMe(CO) → RuCp(CO) + CH3", "eV": {"ωB97M-V": 2.49, "PBE0-D3(BJ)": 2.44, "r²SCAN-D4": 2.39, "B2GP-PLYP-D3(BJ)": 2.6}, "agreement": "They agree on its sign, and span 0.21 eV (8% of ωB97M-V's).", "of_which_eV": {"zero-point": -0.18, "spin–orbit": 0.0}}, {"dissociative ionisation": "e⁻ + RuCpMe(CO) → RuCp(CO)⁺ + CH3 + 2 e⁻", "eV": {"ωB97M-V": 8.88, "PBE0-D3(BJ)": 8.94, "r²SCAN-D4": 8.98, "B2GP-PLYP-D3(BJ)": 8.97}, "agreement": "They agree on its sign, and span 0.10 eV (1% of ωB97M-V's).", "of_which_eV": {"zero-point": -0.14, "spin–orbit": 0.0}, "dissociation_energy_of_RuCpMe(CO)⁺_into_these_in_ωB97M-V_eV": 1.69}, {"dissociative ionisation": "e⁻ + RuCpMe(CO) → RuCp(CO) + CH3⁺ + 2 e⁻", "eV": {"ωB97M-V": 12.23, "PBE0-D3(BJ)": 12.43, "r²SCAN-D4": 12.55, "B2GP-PLYP-D3(BJ)": 12.38}, "agreement": "They agree on its sign, and span 0.32 eV (3% of ωB97M-V's).", "of_which_eV": {"zero-point": -0.14, "spin–orbit": 0.0}, "dissociation_energy_of_RuCpMe(CO)⁺_into_these_in_ωB97M-V_eV": 5.04}, {"dissociative attachment": "e⁻ + RuCpMe(CO) → RuCp(CO)⁻ + CH3", "eV": {"ωB97M-V": 1.4, "PBE0-D3(BJ)": 1.24, "r²SCAN-D4": 1.06, "B2GP-PLYP-D3(BJ)": 1.21}, "agreement": "They agree on its sign, and span 0.34 eV (24% of ωB97M-V's).", "of_which_eV": {"zero-point": -0.24, "spin–orbit": 0.0}, "dissociation_energy_of_RuCpMe(CO)⁻_into_these_in_ωB97M-V_eV": 2.71}, {"dissociative attachment": "e⁻ + RuCpMe(CO) → RuCp(CO) + CH3⁻", "eV": {"ωB97M-V": 2.44, "PBE0-D3(BJ)": 2.52, "r²SCAN-D4": 2.52, "B2GP-PLYP-D3(BJ)": 2.65}, "agreement": "They agree on its sign, and span 0.21 eV (9% of ωB97M-V's).", "of_which_eV": {"zero-point": -0.21, "spin–orbit": 0.0}, "dissociation_energy_of_RuCpMe(CO)⁻_into_these_in_ωB97M-V_eV": 3.75}, {"ion pair": "e⁻ + RuCpMe(CO) → RuCp(CO)⁺ + CH3⁻ + e⁻", "eV": {"ωB97M-V": 8.83, "PBE0-D3(BJ)": 9.02, "r²SCAN-D4": 9.11, "B2GP-PLYP-D3(BJ)": 9.01}, "agreement": "They agree on its sign, and span 0.28 eV (3% of ωB97M-V's).", "of_which_eV": {"zero-point": -0.17, "spin–orbit": 0.0}}]}, {"parts": [{"species": "RuCpMe", "name": "(cyclopentadienyl)(methyl)ruthenium", "spins": {"RuCpMe": "singlet", "RuCpMe⁺": "doublet", "RuCpMe⁻": "doublet"}, "in_ωB97M-V_eV": {"adiabatic ionisation energy": 6.9}}, {"species": "CO", "name": "carbon monoxide", "spins": {"CO": "singlet", "CO⁺": "doublet"}, "in_ωB97M-V_eV": {"adiabatic ionisation energy": 14.21}, "notes": ["No form of CO⁻ was found that holds its electron and lies less than 1 eV above CO, in ωB97X-D3(BJ) and without zero-point energy."]}], "thresholds": [{"bond dissociation energy at 0 K": "RuCpMe(CO) → RuCpMe + CO", "eV": {"ωB97M-V": 1.76, "PBE0-D3(BJ)": 2.08, "r²SCAN-D4": 2.29, "B2GP-PLYP-D3(BJ)": 2.12}, "agreement": "They agree on its sign, and span 0.53 eV (30% of ωB97M-V's).", "of_which_eV": {"zero-point": -0.12, "spin–orbit": 0.0}}, {"dissociative ionisation": "e⁻ + RuCpMe(CO) → RuCpMe⁺ + CO + 2 e⁻", "eV": {"ωB97M-V": 8.66, "PBE0-D3(BJ)": 8.9, "r²SCAN-D4": 9.04, "B2GP-PLYP-D3(BJ)": 9.06}, "agreement": "They agree on its sign, and span 0.40 eV (5% of ωB97M-V's).", "of_which_eV": {"zero-point": -0.1, "spin–orbit": -0.01}, "dissociation_energy_of_RuCpMe(CO)⁺_into_these_in_ωB97M-V_eV": 1.47}, {"dissociative ionisation": "e⁻ + RuCpMe(CO) → RuCpMe + CO⁺ + 2 e⁻", "eV": {"ωB97M-V": 15.97, "PBE0-D3(BJ)": 16.05, "r²SCAN-D4": 16.13, "B2GP-PLYP-D3(BJ)": 16.14}, "agreement": "They agree on its sign, and span 0.17 eV (1% of ωB97M-V's).", "of_which_eV": {"zero-point": -0.12, "spin–orbit": 0.0}, "dissociation_energy_of_RuCpMe(CO)⁺_into_these_in_ωB97M-V_eV": 8.78}, {"dissociative attachment": "e⁻ + RuCpMe(CO) → RuCpMe⁻ + CO", "eV": {"ωB97M-V": 1.37, "PBE0-D3(BJ)": 1.72, "r²SCAN-D4": 1.91, "B2GP-PLYP-D3(BJ)": 1.81}, "agreement": "They agree on its sign, and span 0.54 eV (39% of ωB97M-V's).", "of_which_eV": {"zero-point": -0.19, "spin–orbit": -0.04}, "dissociation_energy_of_RuCpMe(CO)⁻_into_these_in_ωB97M-V_eV": 2.68}, {"ion pair": "e⁻ + RuCpMe(CO) → RuCpMe⁻ + CO⁺ + e⁻", "eV": {"ωB97M-V": 15.59, "PBE0-D3(BJ)": 15.7, "r²SCAN-D4": 15.74, "B2GP-PLYP-D3(BJ)": 15.84}, "agreement": "They agree on its sign, and span 0.25 eV (2% of ωB97M-V's).", "of_which_eV": {"zero-point": -0.19, "spin–orbit": -0.04}}]}], "notes": ["In ωB97M-V the lowest dissociative ionisation here is e⁻ + RuCpMe(CO) → RuCpMe⁺ + CO + 2 e⁻, at 8.66 eV. Another is lower in r²SCAN-D4 and B2GP-PLYP-D3(BJ).", "In ωB97M-V the lowest dissociative attachment here is e⁻ + RuCpMe(CO) → RuCpMe⁻ + CO, at 1.37 eV. Another is lower in PBE0-D3(BJ), r²SCAN-D4 and B2GP-PLYP-D3(BJ)."]}, "structures": [{"species": "RuCpMe(CO)", "spin": "singlet", "in_ωB97X-D3(BJ)": {"parts": [{"part": "Ru", "count": 1, "Hirshfeld_charge_e": 0.33}, {"part": "Cp", "count": 1, "distances_Å": {"Ru–C": [2.133, 2.154, 2.208, 2.237, 2.262]}, "Hirshfeld_charge_e": -0.03}, {"part": "Me", "count": 1, "distances_Å": {"Ru–C": 2.036}, "Hirshfeld_charge_e": -0.2}, {"part": "CO", "count": 1, "distances_Å": {"Ru–C": 1.876}, "Hirshfeld_charge_e": -0.1}], "angles_degrees": {"C–Ru–C": [92], "C–Ru–Cp": [127, 131]}, "zero_point_energy_eV": 3.52, "atoms_Å": "Ru 0.000 0.000 0.000; C 0.962 -0.303 1.964; C 0.015 0.779 2.097; C 0.399 1.841 1.252; C 1.539 1.389 0.501; C 1.914 0.086 0.985; H 0.953 -1.237 2.525; H -0.856 0.778 2.753; H -0.109 2.798 1.142; H 2.085 1.967 -0.245; H 2.765 -0.499 0.636; C 0.086 -1.854 -0.838; H 0.762 -2.573 -0.349; H 0.124 -1.995 -1.927; H -0.966 -2.100 -0.517; C -0.484 0.795 -1.628; O -0.706 1.377 -2.593"}}, {"species": "RuCpMe(CO)⁺", "spin": "doublet", "⟨S²⟩_in_ωB97M-V": 0.76, "spins_relaxed": ["doublet", "quartet"], "starts_relaxed": {"by the learned potential": 32, "by DFT": 4}, "in_ωB97X-D3(BJ)": {"parts": [{"part": "Ru", "count": 1, "Hirshfeld_charge_e": 0.53, "Hirshfeld_spin": 0.77}, {"part": "Cp", "count": 1, "distances_Å": {"Ru–C": [2.106, 2.189, 2.217, 2.28, 2.29]}, "Hirshfeld_charge_e": 0.36, "Hirshfeld_spin": 0.11}, {"part": "Me", "count": 1, "distances_Å": {"Ru–C": 2.033}, "Hirshfeld_charge_e": 0.01, "Hirshfeld_spin": 0.08}, {"part": "CO", "count": 1, "distances_Å": {"Ru–C": 1.928}, "Hirshfeld_charge_e": 0.1, "Hirshfeld_spin": 0.04}], "angles_degrees": {"C–Ru–C": [84], "C–Ru–Cp": [121, 127]}, "zero_point_energy_eV": 3.551, "atoms_Å": "Ru 0.000 0.000 0.000; C 1.008 -0.167 2.038; C 0.256 1.054 2.016; C 0.715 1.843 0.938; C 1.773 1.103 0.273; C 1.973 -0.120 1.004; H 0.868 -0.986 2.745; H -0.569 1.303 2.687; H 0.357 2.835 0.659; H 2.372 1.459 -0.565; H 2.716 -0.884 0.781; C 0.621 -1.481 -1.246; H 1.580 -1.960 -1.015; H 0.474 -1.419 -2.330; H -0.211 -2.093 -0.791; C -0.653 0.821 -1.618; O -0.958 1.341 -2.574"}}, {"species": "RuCpMe(CO)⁻", "spin": "doublet", "⟨S²⟩_in_ωB97M-V": 0.76, "spins_relaxed": ["doublet", "quartet"], "starts_relaxed": {"by the learned potential": 28, "by DFT": 3}, "in_ωB97X-D3(BJ)": {"parts": [{"part": "Ru", "count": 1, "Hirshfeld_charge_e": 0.2, "Hirshfeld_spin": 0.79}, {"part": "Cp", "count": 1, "distances_Å": {"Ru–C": [2.277, 2.292, 2.3, 2.305, 2.308]}, "Hirshfeld_charge_e": -0.49, "Hirshfeld_spin": 0.11}, {"part": "Me", "count": 1, "distances_Å": {"Ru–C": 2.112}, "Hirshfeld_charge_e": -0.36, "Hirshfeld_spin": 0.04}, {"part": "CO", "count": 1, "distances_Å": {"Ru–C": 1.812}, "Hirshfeld_charge_e": -0.36, "Hirshfeld_spin": 0.05}], "angles_degrees": {"C–Ru–C": [93], "C–Ru–Cp": [130, 135]}, "zero_point_energy_eV": 3.446, "atoms_Å": "Ru 0.000 0.000 0.000; C 0.941 -0.371 2.040; C -0.031 0.664 2.211; C 0.376 1.777 1.420; C 1.613 1.441 0.781; C 1.969 0.119 1.168; H 0.918 -1.355 2.510; H -0.927 0.612 2.829; H -0.156 2.724 1.326; H 2.182 2.086 0.110; H 2.858 -0.425 0.849; C -0.168 -1.997 -0.667; H 0.556 -2.653 -0.142; H -0.047 -2.172 -1.752; H -1.184 -2.361 -0.401; C -0.632 0.663 -1.563; O -1.001 1.140 -2.574"}}], "notes_on_the_results": {"doubts": ["ωB97M-V lies 0.35 eV outside the other functionals' range for e⁻ + RuCpMe(CO) → RuCpMe⁻ + CO (and over 0.3 eV for 1 more threshold), so the main value is unsure. In smaller compounds of transition metals where it did so, CCSD(T) usually lay towards the others.", "The methods disagree on the spin of RuMe(CO)⁻: the singlet is lower in B2GP-PLYP-D3(BJ), by up to 0.23 eV. The relaxed RuMe(CO)⁻ is taken as the triplet in every method.", "The quartet of RuCpMe⁻ lies too close to its doublet to be sure of its spin.", "In the reference determinant of B2GP-PLYP-D3(BJ), RuCpMe⁻ is a mixture of spins (⟨S²⟩ is 0.97, against 0.75 for a pure doublet), which makes B2GP-PLYP-D3(BJ) less sure."]}, "run_times": ["ωB97X-D3(BJ) relaxations of a neutral species, with its vibrations, and its single points in four functionals and with spin–orbit coupling, and its ions at that structure, its Hartree–Fock orbitals and its dipole in small fields, in PySCF, 3 runs (13 to 17 atoms): 1,286 to 1,457 s each on 8 vCPUs (AMD EPYC, Intel Xeon).", "search over the ions' shapes, conformers and spins, with the learned potential OrbMol-v2, 6 runs (4 to 17 atoms): 24 to 102 s each on 4 vCPUs (AMD EPYC, Intel Xeon).", "ωB97X-D3(BJ) relaxations of a cation, with its vibrations, and its single points in four functionals and with spin–orbit coupling, in PySCF, 3 runs (13 to 17 atoms): 698 to 1,452 s each on 8 vCPUs (AMD EPYC).", "ωB97X-D3(BJ) relaxations of an anion, with its vibrations, and its single points in four functionals and with spin–orbit coupling, in PySCF, 3 runs (13 to 17 atoms): 1,244 to 2,615 s each on 8 vCPUs (AMD EPYC, Intel Xeon).", "search over shapes, conformers and spins, with the learned potential OrbMol-v2, 2 runs (7 to 15 atoms): 36 to 65 s each on 4 vCPUs (AMD EPYC).", "ωB97X-D3(BJ) relaxations of a neutral species, with its vibrations, and its single points in four functionals and with spin–orbit coupling, and its ions at that structure, its Hartree–Fock orbitals and its dipole in small fields, in PySCF, 4 runs (2 to 10 atoms): 21 to 1,208 s each on 4 vCPUs (AMD EPYC).", "ωB97X-D3(BJ) relaxations of a cation, with its vibrations, and its single points in four functionals and with spin–orbit coupling, in PySCF, 4 runs (2 to 10 atoms): 17 to 838 s each on 4 vCPUs (AMD EPYC, Intel Xeon).", "ωB97X-D3(BJ) relaxations of an anion, with its vibrations, and its single points in four functionals and with spin–orbit coupling, in PySCF, 3 runs (4 to 10 atoms): 29 to 1,191 s each on 4 vCPUs (AMD EPYC).", "ωB97X-D3(BJ) relaxations of an anion, in PySCF (2 atoms): 14 s on 4 vCPUs (AMD EPYC)."]}